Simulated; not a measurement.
{"formula": "LiCa2Mn2Si5O14(OH)", "space_group": "P-1", "property": "effective masses", "method": {"name": "r²SCAN+U without spin–orbit coupling or phonons, as the bare bands' conductivity masses, averaged over each edge's carriers at 300 K", "program": "The DFT code and BoltzTraP2 26.3.1"}, "notes": ["A carrier's mass is the harmonic mean over directions.", "The distance to the next band is the least at one k-point, among the states within 0.1 eV of the edge.", "The moments are held in their order, which a real crystal may have lost at 300 K. Another order, even of nearly the same energy, can halve or double a heavy mass.", "Values are capped at 50 mₑ. A heavier mass is only rough, and the interpolation's noise can make it far too light.", "These masses can depend strongly on the U, and with the same U two codes differed by a quarter in one of our tests. Real carriers in such a crystal may hop as small polarons, which are left out.", "The remaining notes are on the crystal's structure and ground state.", "In our tests on oxides of divalent Mn or Ni, the gap in r²SCAN with a U was mostly too narrow, by up to 1.8 eV.", "r²SCAN+U can choose the wrong magnetic order, or give one to a crystal that really has none."], "caution": "Some of these results are doubtful; see the notes after them.", "structure": {"cell": {"a": 6.843, "b": 7.691, "c": 11.761, "alpha": 106.14, "beta": 92, "gamma": 94.71}, "sites": [["Li", "2i", 0.1798, 0.3606, 0.3926], ["Ca", "2i", 0.2178, 0.7646, 0.9767], ["Ca", "2i", 0.3605, 0.1892, 0.5597], ["Mn", "2i", 0.3179, 0.957, 0.2638], ["Mn", "2i", 0.4411, 0.4073, 0.8524], ["H", "2i", 0.0139, 0.0803, 0.379], ["Si", "2i", 0.0754, 0.5347, 0.1791], ["Si", "2i", 0.149, 0.7188, 0.4479], ["Si", "2i", 0.2064, 0.0009, 0.7812], ["Si", "2i", 0.2829, 0.1923, 0.0494], ["Si", "2i", 0.3924, 0.6566, 0.6531], ["O", "2i", 0.0019, -0.0016, 0.2909], ["O", "2i", 0.0479, 0.215, 0.4906], ["O", "2i", 0.0905, 0.557, 0.3234], ["O", "2i", 0.1166, 0.3175, 0.12], ["O", "2i", 0.1406, 0.4573, 0.8734], ["O", "2i", 0.1638, 0.0685, 0.9217], ["O", "2i", 0.245, 0.6734, 0.1516], ["O", "2i", 0.2528, 0.5992, 0.5272], ["O", "2i", 0.2644, 0.7902, 0.7556], ["O", "2i", 0.3064, 0.8782, 0.4341], ["O", "2i", 0.3357, 0.0392, 0.1097], ["O", "2i", 0.3782, 0.1234, 0.7429], ["O", "2i", 0.411, 0.2305, 0.371], ["O", "2i", 0.4321, 0.477, 0.6886], ["O", "2i", 0.4639, 0.3227, 0.0259]], "relaxed_in": "r²SCAN+U (U = 1.7 eV on Mn)", "starting_structure": "a measured one from the Crystallography Open Database"}, "values": {"electron_mass_mₑ": 0.48, "electron_masses_by_direction_mₑ": {"at 8° from the normal to the ab plane": 0.46, "at 16° from [1−10]": 0.48, "at 11° from [110]": 0.5}, "electron_density_of_states_mass_mₑ": 0.47, "effective_density_of_conduction_states_at_300_K_per_cm3": 8.1e+18, "distance_to_the_next_conduction_band_of_its_spin_eV": 0.93, "hole_mass_mₑ": "over 50", "hole_masses_by_direction_mₑ": {"at 3° from c": "over 50", "at 13° from [1−10]": "over 50", "at 21° from [110]": "over 50"}, "hole_density_of_states_mass_mₑ": 18, "effective_density_of_valence_states_at_300_K_per_cm3": 1.9e+21, "distance_to_the_next_valence_band_of_its_spin_eV": 0.0}, "ground_state": {"method": "r²SCAN+U", "program": "dft", "energy_above_hull_meV_per_atom": 0, "magnetic_order": "antiferromagnetic", "kind_of_order_is_decided_in_this_method": false}, "notes_on_the_results": {"notes": ["Holes: 120 mₑ at 3° from c, 310 at 13° from [1−10] and 1400 at 21° from [110], with a harmonic mean of 240. Their density-of-states mass, with all bands and valleys, is 17.6 mₑ. At the edge's own wavevector, the next band of its spin lies 0.03 eV lower. Among the states within 0.1 eV of the edge, that vertical distance falls to zero.", "The magnetic cell is twice as large as the crystal's primitive cell. That folds the bands, so the next band can be the same one, brought from another wavevector.", "The remaining notes are on the crystal's structure and ground state.", "The magnetic order is undecided, since the lowest states are too close to rank with confidence."], "on_the_method": {"known_error": "We have no test on magnets or on bands as narrow as its holes', whose masses depend strongly on the functional and the U, and whose real carriers often hop as small polarons."}}, "run_times": {"this_property": ["r²SCAN+U single point with band energies, 8 runs (104 atoms, 45 k-points, spin-polarised): from 2.4 min (bands at 26 k-points) to 10 min (bands at 160 k-points) on 16 vCPUs (AMD EPYC), summing to 63 min.", "BoltzTraP2, band interpolation and Boltzmann transport (104 atoms, 18 bands, 380 irreducible k-points): 4 s on 4 vCPUs (Intel Xeon).", "Together these used 17 vCPU-hours."]}}